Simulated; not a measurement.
{"formula": "AgCrHfS4", "space_group": "Imma", "property": "band gap and magnetic moments under pressure", "method": {"name": "r²SCAN, from cells of slightly less and more volume with the shape and atoms relaxed, at 0 K", "program": "dft", "known_error": "In our tests of r²SCAN on nine mostly stiff crystals without moments, the gap's dE/d ln V was on average 1.0 eV from the measured one and its dE/dP 7 meV per GPa, though a soft crystal's error per GPa can be many times that, and those tests say nothing of a magnet's slopes."}, "notes": ["The slopes leave out spin–orbit coupling, which can change them.", "The remaining notes are on the crystal's structure and ground state.", "r²SCAN can choose the wrong magnetic order, or give one to a crystal that really has none."], "caution": "The crystal's structure or ground state is in some doubt; see the notes after the results.", "structure": {"cell": {"a": 7.363, "b": 7.47, "c": 10.381}, "sites": [["Ag", "4e", 0, 0.25, 0.6371], ["Cr", "4c", 0.25, 0.25, 0.25], ["Hf", "4a", 0, 0, 0], ["S", "8h", 0, 0.0348, 0.2436], ["S", "8i", 0.2352, 0.25, 0.0132]], "relaxed_in": "r²SCAN", "starting_structure": "a calculated one from the Materials Project"}, "values": {"gap_slope_with_pressure_meV_per_GPa": -32.4, "gap_slope_with_log_volume_eV": 2.63, "least_direct_gap_slope_with_log_volume_eV": 2.63, "log_moment_slope_with_log_volume": 0.43, "hydrostatic_bulk_modulus_GPa": 81.0}, "ground_state": {"method": "r²SCAN", "program": "dft", "energy_above_hull_meV_per_atom": 3, "band_gap_eV": 1.05, "band_gap_with_spin_orbit_eV": 1.04, "magnetic_order": "antiferromagnetic"}, "notes_on_the_results": {"notes": ["With 2% less and more volume (steps of 0.02 in ln V), and the shape and atoms relaxed, in the same magnetic order, the pressure changes by +1.69 and −1.55 GPa, which is a bulk modulus of 81.0 GPa. Each 1% of volume changes a by 0.35%, b by 0.23% and c by 0.41%.", "The r²SCAN gap changes by −55 meV when squeezed and by +50 meV when stretched, so dE/d ln V is 2.63 eV and dE/dP is −32.4 meV per GPa.", "The gap stays direct, so the least direct gap has nearly the same slope.", "The integral of the spin density's size, which is 0.50 μB per atom, changes by −0.84% when squeezed and by +0.87% when stretched, so d ln m/d ln V is 0.43.", "The remaining notes are on the crystal's structure and ground state.", "Learned potentials relaxed some other structures of this formula and put them higher, and DFT didn't calculate them, so one may still be lower.", "Without a U, the gap in r²SCAN of a compound with moments on an open d shell can be several times too narrow."]}, "run_times": {"this_property": ["r²SCAN relaxation in a fixed cell, 6 runs (28 atoms, 72 k-points, spin-polarised): from 49 s to 82 s (both of those: 3 steps) on 16 vCPUs (AMD EPYC), summing to 6.7 min.", "r²SCAN single point with band energies, 3 runs (28 atoms, 72 k-points, bands at 33 k-points, spin-polarised): 25 to 49 s each on 16 vCPUs (AMD EPYC), summing to 2.0 min.", "Together these used 2.3 vCPU-hours."]}}